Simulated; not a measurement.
{"formula": "K3Sc2SbTe6", "space_group": "C2/m", "property": "orbital make-up of the electronic states", "method": {"name": "r²SCAN+rVV10, with Löwdin's projections of the states", "program": "our DFT code", "known_error": "In our tests on 61 crystals, our DFT code and VASP agreed within 0.05 eV on a centre and 1 point on a share nine times in ten, but another choice of orbitals often changes a share by 10 to 60% of itself, and typically moves a centre by 0.1 eV, or by 0.3 for an early metal's d and 0.7 for a metal's p."}, "notes": ["Our DFT code projects the states on free atoms' orbitals, made orthogonal by Löwdin's method, and our own script averages over energy, so counts and shares are approximate.", "A shell's centre is the mean energy of the middle 80% of its filled states, over all its element's atoms, and its marks are the means around their 10% and 90% points. Its count includes its share of the bonds, so a formally empty shell has one too.", "Energies are from the valence-band top, and states are counted down to −17 eV. A shell may have gaps between its marks, so its centre is a mean and needn't be a level. Weight in a distant band can pull a mark far out, and the centre too.", "The shares of the highest filled and the lowest empty state are means over any states that are degenerate with them. Those within 0.3 eV can differ, since a flatter band nearby can outweigh that state.", "The rest of the states lies in shells that aren't named, such as most elements' outer s, or in no orbital, as between the atoms. Most metals' empty p shells aren't projected on, so their neighbours' counts and shares take in part of that weight.", "The d shell of Sc is wide enough to take in part of the neighbours' states, so its weight in the filled states can be too high.", "These states are calculated without spin–orbit coupling, which would split Sb 5p and Te 5p.", "The remaining notes are on the crystal's structure and ground state.", "The gap in r²SCAN+rVV10 is typically 20 to 30% too narrow, by our tests.", "With spin–orbit coupling a gap in r²SCAN+rVV10 is usually too narrow, so it needn't be nearer the real one than the gap without."], "structure": {"cell": {"a": 7.535, "b": 13.063, "c": 8.437, "beta": 107.38}, "sites": [["K", "2a", 0, 0, 0], ["K", "4g", 0, 0.3368, 0], ["Sc", "4h", 0, 0.1671, 0.5], ["Sb", "2d", 0, 0.5, 0.5], ["Te", "4i", 0.2242, 0, 0.7012], ["Te", "8j", 0.2388, 0.3287, 0.7024]], "relaxed_in": "r²SCAN+rVV10", "starting_structure": "a calculated one from the Alexandria database"}, "values": {"filled_shells": {"K 3p": {"electrons_per_atom": 6.0, "centre_eV": -14.03, "lower_mark_eV": -14.1, "upper_mark_eV": -14.0}, "Sc 3d": {"electrons_per_atom": 1.6, "centre_eV": -1.85, "lower_mark_eV": null, "upper_mark_eV": -0.8}, "Sb 5s": {"electrons_per_atom": 1.9, "centre_eV": -8.36, "lower_mark_eV": -11.6, "upper_mark_eV": -0.8}, "Sb 5p": {"electrons_per_atom": 2.6, "centre_eV": null, "lower_mark_eV": null, "upper_mark_eV": -1.9}, "Te 5s": {"electrons_per_atom": 1.8, "centre_eV": -10.4, "lower_mark_eV": -11.2, "upper_mark_eV": -8.8}, "Te 5p": {"electrons_per_atom": 4.8, "centre_eV": -1.86, "lower_mark_eV": -3.5, "upper_mark_eV": -0.6}}, "shares_within_0.3_eV_of_the_valence_band_top_percent": {"Te 5p": 76, "Sb 5s": 11, "Sc 3d": 8, "Sb 5p": 1, "the rest": 3}, "shares_within_0.3_eV_of_the_conduction_band_bottom_percent": {"Sc 3d": 77, "Sb 5p": 9, "Te 5p": 6, "Te 5s": 1, "the rest": 8}, "shares_of_the_highest_filled_state_percent": {"Te 5p": 80, "Sb 5s": 10, "Sc 3d": 7, "the rest": 3}, "shares_of_the_lowest_empty_state_percent": {"Sc 3d": 74, "Te 5p": 6, "Sb 5s": 1, "the rest": 19}}, "ground_state": {"method": "r²SCAN+rVV10", "program": "our DFT code", "energy_above_hull_meV_per_atom": 1, "magnetic_order": "none"}, "notes_on_the_results": {"notes": ["Part of Sb 5p lies far down, among the s bands, which pull its lower mark down to −9.3 eV, and can pull its centre too, which comes out at −3.80 eV, so neither is given as a value.", "Part of Sc 3d lies far down, among the s bands, which pull its lower mark down to −6.4 eV, so that isn't given as a value.", "The highest energy at which K 3p holds most of the states is −13.94 eV, and the next band begins 2.05 eV above that."]}, "run_times": {"this_property": ["Our DFT code, r²SCAN+rVV10 single point with density of states (12 atoms, 48 k-points, 567-point k-mesh for the density of states): 63 s on 16 vCPUs (Intel Xeon)."]}}